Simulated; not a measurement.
{"formula": "SmF3", "space_group": "Pnma", "property": "Seebeck coefficient against doping and temperature", "of": {"carriers": "electrons"}, "method": {"name": "Boltzmann equation at a constant relaxation time, on HSE06's bands without spin–orbit coupling, as our own script fitted them to its levels and r²SCAN's", "program": "Our DFT code and BoltzTraP2 26.3.1", "known_error": "In our only tests with gaps over 1 eV in r²SCAN, on three oxides and TiCoSb, whose gaps reach 2.2 eV, it fell short of all 14 measured coefficients, typically by a third. Those tests were with spin–orbit coupling."}, "notes": ["BoltzTraP2 interpolated the bands from 121 k-points that symmetry leaves distinct, and misses further points near the edges by about 3 meV.", "Each mass is that of one parabolic band with as many electrons and the same conductivity or Seebeck coefficient.", "The values without an axis are for grains of all orientations side by side.", "While one sign of carrier conducts, the coefficient depends on how the relaxation time changes with energy, and not on its length. The second set of values has scattering in proportion to the density of states, which in doped crystals missed measurements by more, nearly always falling short, and sometimes had the wrong sign.", "Doping only moves the Fermi level in the static crystal's bands, which is crude at 10²¹ per cm³. Phonon drag and polarons are left out, and whether the crystal can be so doped or so heated isn't calculated.", "The remaining notes are on the crystal's structure and ground state.", "Sm is calculated as trivalent, with its 4f electrons held in the core, so their moment and levels are left out. Its PAW file is pslibrary's, regenerated with an added f projector that was set by agreement with VASP.", "Sm's empty 4f level may really lie below the conduction band, and narrow the gap.", "The gap in r²SCAN is usually too narrow, unless a real 4f level lies inside it."], "caution": "Some of these results are doubtful; see the notes after them.", "structure": {"cell": {"a": 6.637, "b": 7.023, "c": 4.385}, "sites": [["Sm", "4c", 0.1318, 0.25, 0.0657], ["F", "4c", 0.4811, 0.25, 0.9241], ["F", "8d", 0.1652, 0.5647, 0.8922]], "relaxed_in": "r²SCAN", "starting_structure": "a measured one from the Crystallography Open Database"}, "values": {"net_doping_per_cm3": [1e+18, 1e+19, 1e+20, 1e+21], "seebeck_coefficient_microvolt_per_K": {"300 K": [-645, -449, -271, -114], "600 K": [-755, -557, -360, -172], "900 K": [-801, -603, -405, -211]}, "seebeck_coefficient_with_scattering_by_density_of_states_microvolt_per_K": {"300 K": [-469, -274, -104, -58], "600 K": [-629, -431, -241, -96], "900 K": [-708, -510, -314, -136]}, "seebeck_coefficient_by_axis_microvolt_per_K": {"a": {"300 K": [-576, -381, -209, -90], "600 K": [-737, -540, -347, -186], "900 K": [-835, -637, -441, -262]}, "b": {"300 K": [-659, -463, -282, -118], "600 K": [-758, -560, -363, -171], "900 K": [-798, -600, -402, -205]}, "c": {"300 K": [-658, -462, -281, -115], "600 K": [-756, -558, -361, -169], "900 K": [-796, -598, -400, -203]}}, "conductivity_over_relaxation_time_1e18_per_ohm_m_s": {"300 K": [0.018, 0.18, 1.6, 13], "600 K": [0.013, 0.13, 1.2, 11], "900 K": [0.0097, 0.097, 0.96, 8.8]}, "conductivity_over_relaxation_time_by_axis_1e18_per_ohm_m_s": {"a": {"300 K": [0.0089, 0.086, 0.69, 3.6], "600 K": [0.0042, 0.042, 0.4, 3.2], "900 K": [0.0034, 0.034, 0.33, 3.1]}, "b": {"300 K": [0.019, 0.19, 1.8, 16], "600 K": [0.015, 0.15, 1.4, 13], "900 K": [0.011, 0.11, 1.1, 10]}, "c": {"300 K": [0.025, 0.25, 2.4, 21], "600 K": [0.019, 0.19, 1.9, 17], "900 K": [0.014, 0.14, 1.4, 13]}}, "fermi_level_above_the_conduction_band_bottom_eV": {"300 K": [-0.11, -0.05, 0.02, 0.1], "600 K": [-0.31, -0.19, -0.07, 0.07], "900 K": [-0.53, -0.35, -0.17, 0.02]}, "conductivity_mass_in_electron_masses": {"300 K": [1.6, 1.6, 1.7, 2.1], "600 K": [2.2, 2.2, 2.3, 2.5], "900 K": [2.9, 2.9, 2.9, 3.2]}, "seebeck_mass_in_electron_masses": {"300 K": [3.2, 3.3, 3.7, 4.2], "600 K": [3.8, 3.8, 3.8, 3.7], "900 K": [3.6, 3.6, 3.6, 3.5]}, "highest_power_factor_over_relaxation_time_1e10_W_per_m_K2_s": {"300 K": 19, "600 K": 33, "900 K": 39}, "doping_at_that_power_factor_per_cm3": {"300 K": 6e+20, "600 K": 1e+21, "900 K": 1e+21}, "seebeck_coefficient_at_that_power_factor_microvolt_per_K": {"300 K": -153, "600 K": -175, "900 K": -211}, "gap_of_these_bands_eV": 10.19}, "ground_state": {"method": "r²SCAN", "program": "our DFT code", "energy_above_hull_meV_per_atom": 0, "magnetic_order_without_4f_moments": "none"}, "notes_on_the_results": {"notes": ["The bands are r²SCAN's, corrected by a fit to HSE06's own levels at 46 k-points. Near the edges the fit misses a point that is left out of it by about 6 meV, on average.", "The bands have a gap of 10.19 eV, against a gap of 8.75 eV in r²SCAN. The 4f electrons of Sm are held in the core. That leaves out their moments, which would scatter the carriers, and their levels, which may lie in the gap and trap them.", "Within 0.3 eV of their bottom, the conduction bands have minima at Γ (one valley) and at the zone-boundary point k = (0, 0, 0.5) (one valley, shared by 2 bands, 0.06 eV higher). Here k is in the reciprocal axes of the conventional cell. Valleys with a barrier of under 15 meV between them count as one.", "These bands leave out spin–orbit coupling, which our DFT code can't give with the PAW files that we made to hold 4f in the core. It would change the coefficient wherever it splits or moves a band's edge. In VASP's r²SCAN, the bands have a gap of 8.71 eV with it, and a gap of 8.74 eV without.", "The highest power factor is sought among the dopings of 10¹⁷ to 10²¹ per cm³ that give the coefficient the carriers' own sign, and leave the Fermi level within 0.5 eV of the gap. At 900 K it is still rising at one of those limits."]}, "run_times": {"this_property": ["Our DFT code, r²SCAN single point with band energies, 4 runs (16 atoms, 48 k-points): from 10 s (bands at 4 k-points) to 20 s (bands at 48 k-points) on 4 vCPUs (Intel Xeon), summing to 56 s.", "Our DFT code, r²SCAN single point with band energies (16 atoms, 48 k-points, bands at 105 k-points): 10 s on 16 vCPUs (Intel Xeon).", "Gaussian-process model of a hybrid's correction to the bands, 3 runs: 1 to 2 s each on 4 vCPUs (Intel Xeon), summing to 5 s.", "Our DFT code, HSE06 single point with band energies, 2 runs (16 atoms, 45 k-points, light settings): 3.0 min (bands at 15 k-points) and 4.2 min (bands at 19 k-points) on 16 vCPUs (Intel Xeon).", "BoltzTraP2, band interpolation and Boltzmann transport (16 atoms, 28 bands, 121 irreducible k-points): 9 s on 4 vCPUs (Intel Xeon).", "BoltzTraP2, band interpolation and search for valleys (16 atoms, 28 bands, 121 irreducible k-points): 3 s on 4 vCPUs (Intel Xeon).", "Together these used 2.0 vCPU-hours."]}}